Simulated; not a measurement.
{"property": "formation energy and charge levels of a defect in a 2D semiconductor or insulator", "host": "monolayer MoSSe (Janus 2H)", "formula": "MoSSe", "defect": "an interstitial of Mo inside the layer", "symbol": "Mo_i", "series": ["Interstitials in monolayer MoSSe, with what is put in changing", "Monolayers with Mo as an interstitial, with the host changing"], "method": "Plane-wave PAW DFT in our DFT code, on a free-standing monolayer that repeats only in its plane, with no symmetry and no vibrations. r²SCAN+rVV10 made 105 rough relaxations in a cell of 48 sites at one k-point, from different sites, remade bonds, random moves and net spins, and from the lowest neutral shapes among 120 relaxations in the learned potential PET-MAD and in another. r²SCAN+rVV10 relaxed the lowest few at each charge in the main cell of 108 sites at Γ, and HSE06, which has no dispersion here, relaxed the lowest few of those, and each charge's shape at the next. r²SCAN+rVV10 also tried HSE06's lowest. rev-vdW-DF2 relaxed only r²SCAN+rVV10's lowest, or failing that HSE06's. Each of these three functionals has its own lattice, which is held. Forces were brought under 0.025 eV/Å. The charges from −2 to +2 were tried. The screened hybrid is a single point on HSE06's structure. It is r²SCAN with a share of exact exchange that follows the sheet's calculated screening, from 6% at short range to 100% at long range. Spin–orbit coupling is only in the values that name it, which are single points with any moment along the normal. Each listed charge's lowest state in the main cell was tested by our DFT code's search for lower electronic states. A charged cell is corrected to a lone defect by our own form of the dielectric-slab correction (after Komsa and others, Phys. Rev. X 4, 031044), with r²SCAN+rVV10's static polarisabilities and the far atoms' potentials.", "lab_check_and_known_error": "This kind missed its lab check for levels, sites and ionisation energies, and passed it for the type of doping. The levels were measured by tunnelling in Mo and W dichalcogenides on substrates, while these sheets are free, and are themselves uncertain by 0.1 to 0.35 eV. With spin–orbit shifts added, HSE06's one-electron levels missed 21 measured depths by 0.30 eV on average (14% of the gap, against a mark of 10%), mostly by being shallower, and ordered 87% of clearly different pairs rightly. Its charge transition levels missed 12 by 0.29 eV (15%), the screened hybrid's by 0.27 (14%), and both ordered only 55% rightly. HSE06 had the measured type of doping in 24 of 26 cases, and the site, shape or spin in 10 of 14, some of them measured on thicker crystals, and two hosts' ionisation energies missed by 3% on average. Before doubtful measurements were set aside those were 25 of 29, 10 of 15 and, for three hosts, 6%. No formation energy was checked against a measurement. In r²SCAN+rVV10, and mostly in Mo and W dichalcogenides, a cell about twice as large moved formation energies and levels by 0.02 eV on average (under 1% of the mean energy or gap), though a shallow carrier's can move by 0.2. In that functional VASP repeated 49 formation energies to 0.02 eV on average (0.7% of their mean size), and 99 levels to under 0.01 eV (0.3% of the gap). In 59 cases from across this kind, a search with three times the starts found an HSE06 state that was over 0.1 eV lower (4% of a typical gap) at 10 of 195 charges, by up to 0.85 eV, though at none in a Mo or W dichalcogenide.", "definitions": "A defect counts as named while its guests stay near their sites and no other atom leaves its own by most of a bond. Other defects of the same atoms, such as swaps, weren't searched in full. Charge transition levels are thermodynamic, between the lowest shapes and spins found at each charge, and include the weakly screened energy of charging a sheet in vacuum. Of the band gaps, only the screened hybrid's and G₀W₀'s have that energy too, so a level just beyond another method's edge (a negative depth) can be inside a free sheet's gap. The screened hybrid's depths can be a few tenths of an eV too large, as its gap is mostly wider than G₀W₀'s and lacks spin–orbit coupling. A substrate or a dielectric would narrow the gap, and make donors and acceptors shallower. A carrier spreads over the cell if its mean weight on the outer half of the atoms is over 60% of that on all. A charge that is only such a carrier isn't counted, and a method that doesn't hold a charge has no value for its levels. A defect that is positive at mid-gap acts as a donor, and one that is negative as an acceptor, while a neutral one may still be a deep trap. There two charges are given where a level lies within 0.1 eV, and a neutral defect's spread carrier counts as given up. The screening length is 2π times the in-plane polarisability. One-electron levels are Kohn–Sham eigenvalues above that method's valence band, aligned by the far atoms with no charge correction. They're among the ten bands on either side of the last filled one, less those that spread over the cell. Without spin or spin–orbit coupling each holds two electrons. HSE06's solid reservoirs have r²SCAN+rVV10's cells, which are scaled to its own minimum unless they hold layers, chains or molecules. In a limit that is rich in one of the host's elements, the monolayer sets the other's, and no further compound is considered. A method in which the monolayer is unstable against its elements has no such limits. Heights count from the bent sheet, and nearest atoms are in Å from the defect's middle, with z along the normal. Moments are Hirshfeld's. A small v is a vacancy.", "notes": ["In HSE06 and r²SCAN+rVV10 neutral Mo_i is metastable, since the same atoms are lower as another defect, which is described at the end. No barrier between them was calculated, and no other neutral value is of that form.", "Mo_i(+2) is counted, in r²SCAN+rVV10 and the runs that start from it, with another shape. There: One Mo lies 1.08 Å from the sheet's middle plane, in line with a site of Mo along the normal, with 7 Mo at 2.15 and 3.50 (×6) Å and 3 Se at 2.39 Å. Of the host's atoms, these have drawn apart: Mo–Se from 2.52 to 3.69 Å (×3)."], "host_values": {"vacuum": "Energies count from the mean of the two faces' vacuum levels. In HSE06 that of the S face, at positive z, lies 0.78 eV above the Se face's.", "lattice_constants_Å": {"HSE06": [3.215], "r²SCAN+rVV10": [3.237], "rev-vdW-DF2": [3.236]}, "bonds_in_HSE06_Å": {"Mo–S": [2.4], "Mo–Se": [2.5]}, "band_gap_eV": {"HSE06": 2.1, "screened hybrid": 2.59, "r²SCAN+rVV10": 1.67, "rev-vdW-DF2": 1.61, "r²SCAN+rVV10 with spin–orbit coupling": 1.6, "G₀W₀ from r²SCAN, on HSE06's structure": 2.33}, "valence_band_from_the_vacuum_eV": {"HSE06": -6.07, "screened hybrid": -6.33, "r²SCAN+rVV10": -5.88, "rev-vdW-DF2": -5.86, "r²SCAN+rVV10 with spin–orbit coupling": -5.82}, "static_screening_length_in_r²SCAN+rVV10_Å": 46.3, "formation_energy_eV_per_formula_unit": {"HSE06": -2.58, "r²SCAN+rVV10": -2.38, "rev-vdW-DF2": -2.23}}, "formation_energy_when_neutral_eV": {"caution": "Some of these results are doubtful; see the notes after them.", "from bcc Mo": {"HSE06": 4.55, "r²SCAN+rVV10": 4.44, "rev-vdW-DF2": 4.4}, "notes_on_the_results": {"caution": ["At the charge 0 the same atoms were 1.1 eV lower as another defect, in HSE06, which isn't counted."]}}, "energy_released_as_the_free_neutral_atom_joins_the_sheet_eV": {"HSE06": 0.72, "r²SCAN+rVV10": 1.55, "rev-vdW-DF2": 2.36}, "charge_with_the_Fermi_level_at_mid_gap": {"HSE06": "0", "screened hybrid": "0", "r²SCAN+rVV10": "0", "rev-vdW-DF2": "0"}, "charges_stable_within_the_gap": {"HSE06": [1, 0, -1], "screened hybrid": [1, 0, -1]}, "charge_transition_levels": [{"transition": "(+2/+1)", "caution": "Some of these results are doubtful; see the notes after them.", "from_the_vacuum_eV": {"HSE06": -6.53, "screened hybrid": -6.79, "r²SCAN+rVV10": -6.59, "rev-vdW-DF2": -6.6, "r²SCAN+rVV10 with spin–orbit coupling": -6.58}, "above_the_valence_band_eV": {"HSE06": -0.47, "screened hybrid": -0.46, "r²SCAN+rVV10": -0.71, "rev-vdW-DF2": -0.74, "r²SCAN+rVV10 with spin–orbit coupling": -0.77}, "below_the_conduction_band_eV": {"HSE06": 2.57, "screened hybrid": 3.05, "r²SCAN+rVV10": 2.38, "rev-vdW-DF2": 2.35, "r²SCAN+rVV10 with spin–orbit coupling": 2.37}, "notes_on_the_results": {"caution": ["At the charge +2, r²SCAN+rVV10 has another shape or spin than HSE06, and rev-vdW-DF2 starts from that. At the charge +2 the same atoms were 1.1 eV lower as another defect, in r²SCAN+rVV10's rough search, which isn't counted. At the charge +1 the same atoms were 1.0 eV lower as another defect, in r²SCAN+rVV10's rough search, which isn't counted."]}}, {"transition": "(+1/0)", "caution": "Some of these results are doubtful; see the notes after them.", "from_the_vacuum_eV": {"HSE06": -5.73, "screened hybrid": -5.73, "r²SCAN+rVV10": -5.7, "rev-vdW-DF2": -5.76, "r²SCAN+rVV10 with spin–orbit coupling": -5.69}, "above_the_valence_band_eV": {"HSE06": 0.34, "screened hybrid": 0.6, "r²SCAN+rVV10": 0.18, "rev-vdW-DF2": 0.1, "r²SCAN+rVV10 with spin–orbit coupling": 0.12}, "below_the_conduction_band_eV": {"HSE06": 1.77, "screened hybrid": 1.99, "r²SCAN+rVV10": 1.49, "rev-vdW-DF2": 1.51, "r²SCAN+rVV10 with spin–orbit coupling": 1.48}, "notes_on_the_results": {"caution": ["At the charge +1 the same atoms were 1.0 eV lower as another defect, in r²SCAN+rVV10's rough search, which isn't counted. At the charge 0 the same atoms were 1.1 eV lower as another defect, in HSE06, which isn't counted."]}}, {"transition": "(0/-1)", "caution": "Some of these results are doubtful; see the notes after them.", "from_the_vacuum_eV": {"HSE06": -4.13, "screened hybrid": -4.09, "r²SCAN+rVV10": -4.11, "rev-vdW-DF2": -4.24, "r²SCAN+rVV10 with spin–orbit coupling": -4.12}, "above_the_valence_band_eV": {"HSE06": 1.93, "screened hybrid": 2.24, "r²SCAN+rVV10": 1.77, "rev-vdW-DF2": 1.62, "r²SCAN+rVV10 with spin–orbit coupling": 1.7}, "below_the_conduction_band_eV": {"HSE06": 0.17, "screened hybrid": 0.35, "r²SCAN+rVV10": -0.1, "rev-vdW-DF2": -0.01, "r²SCAN+rVV10 with spin–orbit coupling": -0.1}, "notes_on_the_results": {"caution": ["At the charge 0 the same atoms were 1.1 eV lower as another defect, in HSE06, which isn't counted."]}}, {"transition": "(-1/-2)", "caution": "Some of these results are doubtful; see the notes after them.", "from_the_vacuum_eV": {"HSE06": -3.73, "screened hybrid": -3.65, "r²SCAN+rVV10": -3.72, "rev-vdW-DF2": -3.76, "r²SCAN+rVV10 with spin–orbit coupling": -3.72}, "above_the_valence_band_eV": {"HSE06": 2.34, "screened hybrid": 2.68, "r²SCAN+rVV10": 2.16, "rev-vdW-DF2": 2.1, "r²SCAN+rVV10 with spin–orbit coupling": 2.1}, "below_the_conduction_band_eV": {"HSE06": -0.23, "screened hybrid": -0.09, "r²SCAN+rVV10": -0.49, "rev-vdW-DF2": -0.48, "r²SCAN+rVV10 with spin–orbit coupling": -0.5}, "notes_on_the_results": {"caution": ["At the charge -2 the same atoms were 0.9 eV lower as another defect, in r²SCAN+rVV10's rough search, which isn't counted."]}}], "agreement_of_the_methods": "HSE06, r²SCAN+rVV10 and rev-vdW-DF2 agree on the sign of the formation energy from the elements, and span 0.15 eV, or 3% of the largest. HSE06, screened hybrid, r²SCAN+rVV10 and rev-vdW-DF2 agree on its charge at mid-gap. From the vacuum, the 4 functionals' (+2/+1) levels span 0.26 eV, or 12% of HSE06's gap. From the vacuum, the 4 functionals' (+1/0) levels span 0.06 eV, or 3% of HSE06's gap. From the vacuum, the 4 functionals' (0/-1) levels span 0.15 eV, or 7% of HSE06's gap. From the vacuum, the 4 functionals' (-1/-2) levels span 0.11 eV, or 5% of HSE06's gap.", "states": [{"charge": 2, "method": "HSE06", "net_spin_μB": 0, "structure": "One Mo lies 0.14 Å from the sheet's middle plane, in a hollow, with 3 Mo at 2.37 Å, 3 S at 2.42 Å and 3 Se at 2.53 Å. Of the host's atoms, these have drawn together: Mo–Mo from 3.21 to 2.86 Å (×6).", "Bader_charges_e": ["Mo +0.98"], "one_electron_levels_in_the_gap_eV": {"HSE06": ["1.46: empty, 69% on Mo, 16% on Se, 14% on S", "1.56 (×2): empty, 72% on Mo, 14% on S, 13% on Se", "1.84 (×2): empty, 74% on Mo, 14% on Se, 12% on S"], "r²SCAN+rVV10 with spin–orbit coupling": ["0.25 (×2): empty", "1.11 (×2): empty", "1.14 (×2): empty", "1.46 (×2): empty"]}, "charge_correction_eV": 2.97, "nearest_atoms": ["Mo 0.00 0.00 0.20", "Mo 2.06 -1.19 0.16", "Mo 0.00 2.37 0.16", "Mo -2.06 -1.19 0.16", "S 1.66 0.96 1.68", "S -1.66 0.96 1.68", "S 0.00 -1.91 1.68", "Se 1.63 0.94 -1.48", "Se -1.63 0.94 -1.48", "Se 0.00 -1.88 -1.48", "Mo 3.28 1.89 0.15", "Mo -3.28 1.89 0.15", "Mo 0.00 -3.79 0.15"], "next_states_found": [{"higher_by_eV": {"HSE06": 0.09}, "net_spin_μB": 0, "structure": "One Mo lies 1.05 Å from the sheet's middle plane, in line with a site of Mo along the normal, with 7 Mo at 2.12 and 3.47 (×6) Å and 3 Se at 2.39 Å. Of the host's atoms, these have drawn apart: Mo–Se from 2.50 to 3.67 Å (×3)."}, {"higher_by_eV": {"HSE06": 0.29}, "net_spin_μB": 2, "structure": "One Mo lies 1.30 Å from the sheet's middle plane, in line with a site of Mo along the normal, with 7 Mo at 2.17, 3.49 (×4) and 3.50 (×2) Å and 3 S at 2.29 Å. Of the host's atoms, these have drawn apart: Mo–S from 2.40 to 3.52 Å (×3)."}]}, {"charge": 1, "method": "HSE06", "net_spin_μB": 1, "structure": "One Mo lies 1.28 Å from the sheet's middle plane, in line with a site of Mo along the normal, with 7 Mo at 2.13 and 3.48 (×6) Å and 3 S at 2.30 Å. Of the host's atoms, these have drawn apart: Mo–S from 2.40 to 3.50 Å (×3).", "largest_moments_μB": ["Mo 0.15", "Mo 0.15", "Mo 0.15", "Mo 0.15", "Mo 0.15", "Mo 0.15", "Mo -0.06"], "Bader_charges_e": ["Mo +1.00"], "one_electron_levels_in_the_gap_eV": {"HSE06": ["0.25: up, filled, 62% on Mo, 20% on Se, 18% on S", "1.89 (×2): up, empty, 73% on Mo, 14% on S, 14% on Se", "2.01: up, empty, 80% on Mo, 10% on S, 10% on Se", "0.08 (×2): down, filled, 74% on Mo, 14% on Se, 12% on S", "0.87: down, empty, 63% on Mo, 19% on Se, 17% on S", "1.88 (×2): down, empty, 73% on Mo, 14% on S, 13% on Se"], "r²SCAN+rVV10 with spin–orbit coupling": ["0.07: filled", "0.19: filled", "0.49: empty", "1.30 (×2): empty", "1.33 (×2): empty", "1.52: empty"]}, "charge_correction_eV": 0.77, "nearest_atoms": ["Mo 0.00 0.00 1.21", "Mo 0.00 0.00 -0.92", "S 0.00 2.23 1.78", "S 1.93 -1.12 1.78", "S -1.93 -1.12 1.78", "Mo 3.29 -0.04 0.09", "Mo 1.61 2.87 0.09", "Mo -1.62 2.87 0.09", "Mo 1.68 -2.83 0.09", "Mo -3.29 -0.04 0.09", "Mo -1.68 -2.83 0.09", "Se 0.00 2.23 -1.77", "Se -1.93 -1.11 -1.77", "Se 1.93 -1.12 -1.77", "S 3.23 1.86 1.57", "S -3.23 1.86 1.57", "S 0.00 -3.73 1.57"], "next_states_found": [{"higher_by_eV": {"HSE06": 0.54}, "net_spin_μB": 1, "structure": "One Mo lies 0.17 Å from the sheet's middle plane, in a hollow, with 3 Mo at 2.38 and 2.40 (×2) Å, 3 S at 2.40 (×2) and 2.44 Å and 3 Se at 2.51 (×2) and 2.55 Å. Of the host's atoms, these have drawn together: Mo–Mo from 3.21 to 2.82 Å (×2). Of the host's atoms, these have drawn apart: Mo–S from 2.40 to 2.87 Å and Mo–S from 2.40 to 2.88 Å."}]}, {"charge": 0, "method": "HSE06", "net_spin_μB": 0, "structure": "One Mo lies 1.37 Å from the sheet's middle plane, in line with a site of Mo along the normal, with 7 Mo at 2.15 and 3.49 (×6) Å and 3 S at 2.29 Å. Of the host's atoms, these have drawn apart: Mo–S from 2.40 to 3.48 Å (×3).", "Bader_charges_e": ["Mo +1.02"], "one_electron_levels_in_the_gap_eV": {"HSE06": ["0.17 (×2): filled, 74% on Mo, 14% on Se, 12% on S", "0.47: filled, 63% on Mo, 21% on Se, 16% on S", "2.08 (×2): empty, 73% on Mo, 14% on S, 14% on Se"], "r²SCAN+rVV10 with spin–orbit coupling": ["0.06 (×2): filled", "0.17 (×2): filled", "0.42 (×2): filled", "1.49 (×2): empty", "1.53 (×2): empty"]}, "nearest_atoms": ["Mo 0.00 0.00 1.31", "Mo 0.00 0.00 -0.84", "S 0.00 2.24 1.83", "S 1.93 -1.12 1.83", "S -1.94 -1.12 1.83", "Mo 3.27 -0.03 0.09", "Mo 1.61 2.85 0.09", "Mo 1.66 -2.82 0.09", "Mo -1.61 2.85 0.09", "Mo -3.28 -0.03 0.09", "Mo -1.67 -2.82 0.09", "S 3.22 1.86 1.57", "S 0.00 -3.72 1.57", "S -3.22 1.86 1.57", "Se 0.00 2.19 -1.80", "Se 1.89 -1.09 -1.80", "Se -1.89 -1.09 -1.80"], "next_states_found": [{"higher_by_eV": {"HSE06": 0.25}, "net_spin_μB": 0, "structure": "One Mo lies 0.07 Å beyond the sheet's outer plane of atoms, in a hollow, with 3 Mo at 2.27 and 2.90 (×2) Å and 4 S at 2.30 (×2), 2.53 and 2.59 Å. Of the host's atoms, these have drawn apart: Mo–S from 2.40 to 3.48 Å (×2). The sheet bends by 0.2 Å across the cell."}]}, {"charge": -1, "method": "HSE06", "net_spin_μB": 1, "structure": "One Mo lies 1.57 Å from the sheet's middle plane, in a hollow, with 3 Mo at 2.22 and 2.88 (×2) Å and 4 S at 2.31 (×2), 2.54 and 2.73 Å. Of the host's atoms, these have drawn apart: Mo–S from 2.40 to 3.49 Å (×2). The sheet bends by 0.2 Å across the cell.", "largest_moments_μB": ["Mo 0.28", "Mo 0.28", "Mo 0.14", "Mo 0.11", "Mo 0.08"], "Bader_charges_e": ["Mo +0.83"], "one_electron_levels_in_the_gap_eV": {"HSE06": ["0.33: up, filled, 57% on Mo, 32% on Se, 11% on S", "0.58: up, filled, 67% on Mo, 17% on S, 16% on Se", "0.96: up, filled, 69% on Mo, 17% on S, 14% on Se", "0.45: down, filled, 58% on Mo, 33% on Se, 9% on S", "0.68: down, filled, 67% on Mo, 19% on S, 14% on Se", "1.78: down, empty, 69% on Mo, 15% on S, 15% on Se"], "r²SCAN+rVV10 with spin–orbit coupling": ["0.32: filled", "0.43: filled", "0.58: filled", "0.67: filled", "0.93: filled", "1.30: empty"]}, "charge_correction_eV": 0.72, "nearest_atoms": ["Mo 0.00 0.00 1.62", "Mo 1.02 -0.59 -0.26", "S 1.02 2.02 2.06", "S -1.24 -1.90 2.06", "S -2.20 1.27 1.80", "S 2.37 -1.37 1.51", "Mo -0.62 2.51 0.35", "Mo -2.48 -0.71 0.35", "Se 0.86 1.51 -1.51", "Se -0.88 -1.50 -1.51", "Mo 2.52 2.39 0.16", "Mo -0.81 -3.38 0.16", "Se -2.21 1.28 -1.28"], "next_states_found": [{"higher_by_eV": {"HSE06": 0.16}, "net_spin_μB": 1, "structure": "One Mo lies 1.40 Å from the sheet's middle plane, in line with a site of Mo along the normal, with 7 Mo at 2.19, 3.48 (×2), 3.52 (×2) and 3.55 (×2) Å and 3 S at 2.29 Å. Of the host's atoms, these have drawn apart: Mo–S from 2.40 to 3.47 Å (×2) and Mo–S from 2.40 to 3.51 Å."}]}, {"charge": -2, "method": "HSE06", "net_spin_μB": 0, "structure": "One Mo lies 1.39 Å from the sheet's middle plane, in a hollow, with 3 Mo at 2.16 and 2.80 (×2) Å and 4 S at 2.31 (×2), 2.59 and 3.03 Å. Of the host's atoms, these have drawn apart: Mo–S from 2.40 to 3.50 Å (×2). The sheet bends by 0.2 Å across the cell.", "Bader_charges_e": ["Mo +0.85"], "one_electron_levels_in_the_gap_eV": {"HSE06": ["0.14: filled, 72% on Mo, 17% on Se, 11% on S", "0.25: filled, 69% on Mo, 17% on Se, 13% on S", "0.58: filled, 59% on Mo, 26% on Se, 14% on S", "0.64: filled, 66% on Mo, 17% on S, 17% on Se", "0.94: filled, 69% on Mo, 16% on S, 16% on Se"], "r²SCAN+rVV10 with spin–orbit coupling": ["0.00 (×2): filled", "0.08 (×2): filled", "0.23 (×2): filled", "0.64 (×4): filled", "0.89 (×2): filled"]}, "charge_correction_eV": 2.94, "nearest_atoms": ["Mo 0.00 0.00 1.48", "Mo 1.22 -0.71 -0.15", "S 1.04 1.96 2.11", "S -1.18 -1.88 2.11", "S -2.23 1.29 1.82", "Mo -0.62 2.51 0.40", "Mo -2.48 -0.71 0.40", "S 2.62 -1.51 1.55", "Se 0.90 1.42 -1.38", "Se -0.78 -1.49 -1.38", "Mo 2.57 2.33 0.22", "Mo -0.73 -3.40 0.22", "Se -2.17 1.25 -1.26"]}], "lowest_neutral_shapes_of_the_search": [{"method": "r²SCAN+rVV10, roughly, in the small cell", "above_the_lowest_eV": 0.0, "net_spin_μB": 0, "structure": "One Mo lies 1.38 Å from the sheet's middle plane, in line with a site of Mo along the normal, with 7 Mo at 2.18, 3.50 (×4) and 3.51 (×2) Å and 3 S at 2.29 Å. Of the host's atoms, these have drawn apart: Mo–S from 2.41 to 3.50 Å (×3)."}, {"method": "r²SCAN+rVV10, roughly, in the small cell", "above_the_lowest_eV": 1.37, "net_spin_μB": 0, "structure": "One Mo lies 0.44 Å along the normal and 1.01 Å sideways from a site of Mo, with 5 Mo at 2.41, 2.65 (×2), 3.33 and 3.55 Å, 4 Se at 2.44 (×2), 2.70 and 3.05 Å and 2 S at 2.53 and 2.67 Å. From it, that site's other neighbours are 1 S at 4.40 Å. One Mo lies 1.10 Å along the normal and 1.01 Å sideways from a site of Mo, with 4 S at 2.28, 2.33, 2.56 and 2.74 Å, 4 Mo at 2.41, 2.66, 2.96 and 3.36 Å and 1 Se at 2.55 Å. The sheet bends by 0.1 Å across the cell."}, {"method": "r²SCAN+rVV10, roughly, in the small cell", "above_the_lowest_eV": 1.44, "net_spin_μB": 0, "structure": "One Mo lies 0.11 Å from the sheet's middle plane, in a hollow, with 3 S at 2.37, 2.47 and 2.56 Å, 4 Mo at 2.47, 2.49, 2.58 and 3.65 Å and 3 Se at 2.48, 2.56 and 2.68 Å. One Mo lies 0.11 Å from the sheet's middle plane, in a hollow, with 3 S at 2.37, 2.47 and 2.56 Å, 4 Mo at 2.46, 2.48, 2.58 and 3.65 Å and 3 Se at 2.48, 2.56 and 2.68 Å. A site of Mo is empty, and around it S–S is 3.45 and 3.62 (×2) Å, against 3.24 Å in the perfect sheet, S–Se is 3.23 (×2) and 3.30 Å, against 3.21 Å in the perfect sheet and Se–Se is 3.31 and 3.52 (×2) Å, against 3.24 Å in the perfect sheet."}, {"method": "r²SCAN+rVV10, roughly, in the small cell", "above_the_lowest_eV": 1.5, "net_spin_μB": 0, "structure": "One Mo lies 0.69 Å from the sheet's middle plane, in a hollow, with 5 Mo at 2.26, 2.70 (×2) and 3.53 (×2) Å, 4 Se at 2.40 (×2), 2.69 and 2.88 Å and 2 S at 2.84 Å. Of the host's atoms, these have drawn apart: Mo–Se from 2.52 to 3.94 Å and Mo–Se from 2.52 to 3.95 Å. The sheet bends by 0.2 Å across the cell."}], "the_same_neutral_atoms_as_another_defect": {"lower_by_eV": {"HSE06": 1.13, "r²SCAN+rVV10": 1.07}, "method": "HSE06", "net_spin_μB": 0, "structure": "One Mo lies 0.18 Å outwards and 0.71 Å sideways from a site of Se, with 5 Se at 2.26, 2.57 (×2) and 3.27 (×2) Å and 4 Mo at 2.58 (×2), 3.01 and 3.51 Å. One Se lies 2.15 Å outwards and 0.41 Å sideways from a site of Se, with 1 Mo at 2.26 Å."}, "run_times": ["r²SCAN+rVV10 single point in our DFT code (48 atoms): 18 s on 4 vCPUs (AMD EPYC).", "r²SCAN+rVV10 rough relaxations of the search, up to eight in turn, in our DFT code, 18 runs (49 atoms): 69 to 2,295 s each on 4 vCPUs (AMD EPYC, Intel Xeon).", "relaxations with a learned potential, and not DFT (49 atoms): 18 s on one shared H100.", "relaxations with the learned potential PET-MAD, and not DFT (49 atoms): 235 s on 16 vCPUs (AMD EPYC).", "r²SCAN+rVV10 single point in our DFT code, 7 runs (108 to 109 atoms): 32 to 94 s each on 16 vCPUs (AMD EPYC, Intel Xeon).", "r²SCAN+rVV10 relaxation in our DFT code, 9 runs (109 atoms): 73 to 364 s each on 16 vCPUs (AMD EPYC, Intel Xeon).", "HSE06 single point in our DFT code (108 atoms): 18 s on one H200.", "HSE06 relaxation in our DFT code, 7 runs (109 atoms): 11 to 23 s each on one H200.", "HSE06 relaxation in our DFT code, 9 runs (109 atoms): 130 to 974 s each on 16 vCPUs (AMD EPYC, Intel Xeon).", "r²SCAN+rVV10 search for a lower electronic state in our DFT code, 7 runs (109 atoms): 211 to 585 s each on 16 vCPUs (AMD EPYC, Intel Xeon).", "HSE06 search for a lower electronic state in our DFT code, 3 runs (109 atoms): 45 to 56 s each on one H200.", "HSE06 relaxation in our DFT code (109 atoms): 24 s on one H100.", "HSE06 search for a lower electronic state in our DFT code (109 atoms): 42 s on one H100.", "HSE06 search for a lower electronic state in our DFT code, 3 runs (109 atoms): 1,278 to 2,475 s each on 32 vCPUs (AMD EPYC 9755, Intel Xeon).", "screened hybrid single point in our DFT code (108 atoms): 24 s on one H200.", "screened hybrid single point with a search for a lower electronic state in our DFT code, 3 runs (109 atoms): 31 to 88 s each on one H200.", "rev-vdW-DF2 single point in our DFT code (108 atoms): 30 s on 16 vCPUs (AMD EPYC).", "rev-vdW-DF2 relaxation with a search for a lower electronic state in our DFT code, 5 runs (109 atoms): 51 to 741 s each on 16 vCPUs (AMD EPYC, Intel Xeon).", "r²SCAN+rVV10 spin–orbit single point in our DFT code (108 atoms): 14 s on one H200.", "r²SCAN+rVV10 spin–orbit single point with a search for a lower electronic state in our DFT code, 3 runs (109 atoms): 19 to 33 s each on one H200.", "screened hybrid single point with a search for a lower electronic state in our DFT code, 2 runs (109 atoms): 1,649 to 2,823 s each on 32 vCPUs (Intel Xeon).", "r²SCAN+rVV10 spin–orbit single point with a search for a lower electronic state in our DFT code, 2 runs (109 atoms): 533 to 716 s each on 32 vCPUs (AMD EPYC, Intel Xeon)."]}